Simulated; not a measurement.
{"formula": "Sr2Zn3In4Al", "space_group": "P-4m2", "property": "orbital make-up of the electronic states", "method": {"name": "r²SCAN, with Löwdin's projections of the states", "program": "our DFT code", "known_error": "In our tests on 61 crystals, our DFT code and VASP agreed within 0.05 eV on a centre and 1 point on a share nine times in ten, but another choice of orbitals often changes a share by 10 to 60% of itself, and typically moves a centre by 0.1 eV, or by 0.3 for an early metal's d and 0.7 for a metal's p."}, "notes": ["Our DFT code projects the states on free atoms' orbitals, made orthogonal by Löwdin's method, and our own script averages over energy, so counts and shares are approximate.", "A shell's centre is the mean energy of the middle 80% of its filled states, over all its element's atoms, and its marks are the means around their 10% and 90% points. Its count includes its share of the bonds, so a formally empty shell has one too.", "In our tests against measurement (in arXiv:1505.05245 and arXiv:2007.11150), r²SCAN put the d states of Zn and Cd 1.6 to 3.2 eV too high.", "Energies are from the Fermi level, and states are counted down to −17 eV. A shell may have gaps between its marks, so its centre is a mean and needn't be a level. Weight in a distant band can pull a mark far out, and the centre too.", "Densities of states are of both spins, and are converged to about 5%, except beside narrow peaks and in dips. Those at the Fermi level are averaged over about 0.1 eV, so beside a steep edge they take in its tail.", "The rest of the states lies in shells that aren't named, such as most elements' outer s, or in no orbital, as between the atoms. Most metals' empty p shells aren't projected on, so their neighbours' counts and shares take in part of that weight.", "The empty d shell of Sr is projected on for the shares, and not for the counts.", "The d shell of Sr is wide enough to take in part of the neighbours' states, so its weight at the Fermi level can be too high.", "These states are calculated without spin–orbit coupling, which would split In 5p."], "values": {"filled_shells": {"Zn 3d": {"electrons_per_atom": 10.0, "centre_eV": -7.51, "lower_mark_eV": -7.7, "upper_mark_eV": -7.3}, "In 5s": {"electrons_per_atom": 1.4, "centre_eV": -5.7, "lower_mark_eV": -8.5, "upper_mark_eV": -2.1}, "In 5p": {"electrons_per_atom": 2.9, "centre_eV": -2.49, "lower_mark_eV": -6.5, "upper_mark_eV": -0.5}, "Al 3p": {"electrons_per_atom": 2.4, "centre_eV": -3.2, "lower_mark_eV": -7.2, "upper_mark_eV": -0.8}}, "states_at_the_fermi_level_per_eV_per_atom": 0.33, "mean_states_per_eV_per_atom_in_ranges_from_the_fermi_level": {"−1.5 to 0 eV": 0.45, "−0.3 to 0 eV": 0.34, "0 to 0.3 eV": 0.29, "0 to 1.5 eV": 0.25}, "shares_at_the_fermi_level_percent": {"In 5p": 52, "Sr 4d": 22, "Al 3p": 6, "In 5s": 5, "Zn 3d": 1, "the rest": 15}, "states_at_the_fermi_level_per_eV_per_atom_of_its_element": {"Sr 4d": 0.36, "Zn 3d": 0.01, "In 5s": 0.04, "In 5p": 0.43, "Al 3p": 0.19}}, "structure": {"cell": {"a": 4.507, "c": 11.812}, "sites": [["Sr", "2g", 0, 0.5, 0.2498], ["Zn", "1a", 0, 0, 0], ["Zn", "2g", 0, 0.5, 0.6395], ["In", "1c", 0.5, 0.5, 0.5], ["In", "1d", 0, 0, 0.5], ["In", "2g", 0, 0.5, 0.8636], ["Al", "1b", 0.5, 0.5, 0]], "relaxed_in": "r²SCAN", "starting_structure": "a calculated one from the Alexandria database"}, "ground_state": {"method": "r²SCAN", "program": "our DFT code", "energy_above_hull_meV_per_atom": 35, "magnetic_order": "none"}, "notes_on_the_results": {"notes": ["Within 1.5 eV of the Fermi level the density of states, per eV and atom and averaged over about 0.1 eV, is highest (0.60) at −1.30 eV. Within 1.5 eV of the Fermi level it is lowest (0.19) at +0.85 eV."]}, "run_times": {"this_property": ["Our DFT code, r²SCAN single point with density of states, 2 runs (10 atoms, 192 k-points, 1,350-point k-mesh for the density of states): 34 to 35 s each on 16 vCPUs (AMD EPYC).", "Of these, the runs added for the analysis of the shells (methods run: r²SCAN) used 9.3 vCPU-minutes.", "Of these, the runs added for the analysis of the Fermi level (methods run: r²SCAN) used 9.1 vCPU-minutes.", "A calculation may also rest on runs that weren't added for it."]}}